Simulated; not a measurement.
{"formula": "HgF", "space_group": "I4/mmm", "property": "effective masses", "method": {"name": "r²SCAN+rVV10 without spin–orbit coupling or phonons, as the bare bands' conductivity masses, averaged over each edge's carriers at 300 K", "program": "The DFT code and BoltzTraP2 26.3.1", "known_error": "We have no test on crystals of molecules, whose masses depend strongly on the functional, and whose real carriers often hop as small polarons."}, "notes": ["A carrier's mass is the harmonic mean over directions.", "The distance to the next band is the least at one k-point, among the states within 0.1 eV of the edge.", "Spin–orbit coupling on its heavy atoms can change the masses markedly.", "Coordinates of k are in the reciprocal axes of the conventional cell."], "caution": "The crystal's structure or ground state is in some doubt; see the notes after the results.", "values": {"electron_mass_mₑ": 0.39, "electron_masses_by_direction_mₑ": {"in the ab plane": 0.95, "along c": 0.18}, "electron_density_of_states_mass_mₑ": 0.54, "effective_density_of_conduction_states_at_300_K_per_cm3": 1e+19, "conduction_bottom_at": "zone-boundary point k = (0, 0, 1)", "distance_to_the_next_conduction_band_eV": "over 5", "hole_mass_mₑ": 2.9, "hole_masses_by_direction_mₑ": {"in the ab plane": 2.0, "along c": 45}, "hole_density_of_states_mass_mₑ": 6.6, "effective_density_of_valence_states_at_300_K_per_cm3": 4.2e+20, "valence_top_at": "zone-boundary point k = (0.5, 0.5, 0.5)", "distance_to_the_next_valence_band_eV": 1.86}, "structure": {"cell": {"a": 3.592, "c": 11.017}, "sites": [["Hg", "4e", 0, 0, 0.1148], ["F", "4e", 0, 0, 0.3105]], "relaxed_in": "r²SCAN+rVV10", "starting_structure": "a measured one from the Crystallography Open Database"}, "ground_state": {"method": "r²SCAN+rVV10", "program": "dft", "energy_above_hull_meV_per_atom": 0, "magnetic_order": "none"}, "notes_on_the_results": {"notes": ["Electrons, whose edge lies at the zone-boundary point k = (0, 0, 1): 0.95 mₑ in the ab plane and 0.18 along c, with a harmonic mean of 0.39. Their density-of-states mass, with all bands and valleys, is 0.54 mₑ. At the edge's own wavevector, the next band lies 7.06 eV higher. Among the states within 0.1 eV of the edge, that vertical distance falls to about 6.89 eV.", "The remaining notes are on the crystal's structure and ground state.", "In our tests on crystals of molecules, so narrow a gap in r²SCAN+rVV10 was typically 25 to 40% narrower than HSE06's, which may itself be too narrow."]}, "run_times": {"this_property": ["r²SCAN+rVV10 single point with band energies, 6 runs (4 atoms, 147 k-points): from 6 s (bands at 87 k-points) to 21 s (bands at 320 k-points) on 4 vCPUs (Intel Xeon), summing to 78 s.", "BoltzTraP2, band interpolation and Boltzmann transport (4 atoms, 2 bands, 643 irreducible k-points): 43 s on 4 vCPUs (Intel Xeon).", "Together these used 8.1 vCPU-minutes."]}}